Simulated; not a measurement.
{"material": "amorphous Ca₇₀Ti₂₀La₁₀", "nominal_atomic_percent": {"Ca": 70.0, "La": 10.0, "Ti": 20.0}, "how_its_cells_were_made": "The learned potential PET-MAD-S 1.6 cooled 6 melts of about 100 atoms (starting temperature 1600 to 1800 K) at 18 to 60 K/ps, with its pressure corrected to DFT's, to 45% of their starting temperature, and then to 300 K in a few ps. VASP, in r²SCAN at one k-point, without spin, then relaxed each glass's atoms and volume at 0 K. So fast a quench leaves more disorder than a real glass has, and the composition may really crystallise or unmix.", "caution": "Some of these results are doubtful; see the notes after them.", "cell": "Number 6 of 6. One cell's values scatter about the glass's.", "atoms_in_the_cell": {"Ca": 70, "La": 10, "Ti": 20}, "structure": {"method": "A learned potential's quench, relaxed in r²SCAN by VASP.", "cubic_cell_side_angstrom": 15.549, "positions_angstrom": {"Ca": [[10.54, 2.04, 4.83], [3.09, 7.68, 7.23], [11.26, 0.37, 13.07], [6.68, 6.34, 9.29], [13.16, 0.73, 0.55], [14.56, 7.44, 7.4], [12.58, 9.46, 10.11], [0.92, 9.95, 9.47], [13.61, 11.02, 6.45], [11.47, 7.21, 4.7], [8.83, 3.06, 11.6], [2.92, 6.23, 14.69], [3.95, 3.69, 7.69], [2.79, 1.42, 4.32], [6.33, 12.15, 12.84], [9.68, 2.13, 1.08], [3.81, 15.45, 7.77], [12.5, 4.54, 2.32], [0.01, 13.72, 9.09], [15.15, 7.4, 11.9], [1.18, 4.84, 5.29], [5.54, 0.19, 11.41], [0.28, 1.54, 7.38], [5.89, 6.11, 5.4], [8.82, 10.32, 10.89], [2.92, 7.36, 2.93], [5.58, 13.91, 4.69], [9.03, 14.52, 10.52], [1.02, 13.85, 5.39], [4.48, 4.08, 2.25], [4.95, 3.89, 11.35], [6.06, 7.53, 12.98], [2.69, 9.89, 13.1], [0.63, 4.67, 9.39], [3.29, 13.7, 14.42], [6.82, 9.51, 7.37], [8.96, 14.64, 6.04], [10.12, 6.25, 15.49], [6.5, 12.89, 8.63], [3.72, 2.23, 14.24], [0.68, 4.18, 1.58], [7.71, 0.1, 14.3], [13.11, 4.03, 6.55], [6.5, 7.34, 1.65], [12.13, 3.9, 13.53], [0.31, 3.62, 13.18], [1.24, 10.06, 4.92], [8.76, 5.12, 3.26], [9.18, 4.6, 7.13], [5.42, 0.58, 1.54], [10.14, 11.64, 7.58], [6.98, 4.2, 14.81], [12.35, 13.13, 10.87], [12.65, 14.87, 6.99], [14.74, 7.64, 3.38], [7.19, 1.7, 8.41], [3.47, 11.66, 7.25], [1.45, 0.68, 0.91], [9.63, 6.84, 11.8], [14.2, 6.68, 15.21], [4.73, 10.21, 0.43], [12.33, 5.27, 9.93], [15.35, 15.05, 13.2], [10.1, 8.03, 7.82], [8.4, 9.51, 14.87], [2.67, 12.8, 2.37], [6.7, 2.15, 4.76], [3.07, 12.96, 10.83], [14.37, 1.4, 3.97], [2.04, 1.32, 10.75]], "La": [[13.6, 1.62, 10.43], [0.76, 9.52, 0.69], [3.16, 6.98, 10.81], [5.2, 10.1, 4.19], [11.02, 1.69, 8.95], [14.98, 11.39, 12.92], [10.22, 12.54, 14.21], [4.75, 9.6, 10.29], [11.91, 9.42, 13.83], [7.1, 12.91, 1.32]], "Ti": [[10.23, 10.21, 4.31], [13.66, 13.56, 4.27], [7.92, 11.47, 4.88], [15.43, 12.66, 0.19], [9.66, 8.37, 2.33], [12.95, 13.0, 14.55], [12.2, 8.4, 1.54], [8.14, 8.62, 4.6], [10.8, 10.73, 1.2], [12.52, 13.0, 1.81], [8.52, 15.17, 2.86], [12.71, 10.54, 3.21], [13.47, 10.71, 0.53], [10.19, 14.4, 0.84], [9.66, 12.66, 2.9], [8.04, 10.28, 2.53], [11.32, 15.01, 3.14], [15.02, 11.73, 2.68], [11.44, 12.71, 4.65], [15.06, 14.28, 2.3]]}}, "density": {"method": "The volume that VASP's r²SCAN gave after the learned potential's quench.", "known_error": "Against 31 measured amorphous metals it was 3% high on average, and its root-mean-square error in a change was 9%.", "g_per_cm3": 2.28}, "resistivity": {"method": "Calculated by the Kubo–Greenwood formula, in r²SCAN without spin, by our plane-wave PAW DFT code, at 500 eV on a shifted 3×3×3 mesh. The formula's delta function is broadened to a half-width of 0.1 eV at 1/e of its height. The conductivity is averaged over the axes. The structure is VASP's relaxed one, with no thermal motion, so the temperature enters only by the Fermi function. Spin–orbit coupling, localisation beyond the cell, and a real sample's impurities, voids and surfaces are left out.", "known_error": "It narrowly missed our bar on 93 measured amorphous metals with under 40% of Mn, Fe and Co. It was about 10% low on average, and the root-mean-square error of the logarithm was 26% (32% among films), against 53% for one constant. By a split made afterwards, the 71 that are based on transition metals give 21% against 28%, with 83% of clearly different pairs in the right order, where our bar is 85%. All ten that measure over 300 µΩ cm came out at 0.4 to 0.7 of that. Only one of the 93 held nitrogen, and none was a boride or phosphide of an early transition metal.", "cautions": ["Some of these results are doubtful; see the notes after them."], "at_300_k_microohm_cm": 136.0, "at_other_broadenings_microohm_cm": {"0.05 eV": 133.0, "0.2 eV": 144.0, "0.4 eV": 166.0}, "notes_on_the_results": {"cautions": ["In this cell, the program found no broadening at which the conductivity is level at 300 K.", "Among the checked alloys that were calculated at 100 to 200 µΩ cm, one constant did as well as this method (22%), so a small difference from another such alloy may not be real."]}}, "density_of_states": {"method": "Our sums over the same levels, in r²SCAN without spin, by our plane-wave PAW DFT code, each broadened by exp(−x²/s²) with s = 0.15 eV, and counting both spins.", "known_error": "It wasn't checked against measurements. A measured Sommerfeld coefficient is larger than the bare one, by the electrons' coupling to vibrations and spins.", "at_the_fermi_level_per_ev_and_atom": 1.3}, "notes_on_the_results": {"caution": ["Some or all of this alloy's cells have partly unmixed, into domains about as wide as a cell. So the values can depend on the cell's size, and needn't be a uniform glass's."]}, "run_times": ["r²SCAN ground state and Kubo–Greenwood sums in our DFT code (100 atoms): 480 s on 60 vCPUs (Intel Xeon)."]}